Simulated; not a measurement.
{"formula": "Ca3BiN", "space_group": "Pm-3m", "property": "point defect", "of": {"defect": "interstitial H"}, "method": {"name": "DD-RSH-CAM supercell at one k-point, with the atoms held where r²SCAN left them after a search in PBEsol, and corrected for its size", "program": "VASP 6.6.1, with our DFT code for the band gap and the permittivities, and pydefect 0.10.1 for the correction", "known_error": "Hydrogen's levels were 0.13 eV from measured ones on average in eight semiconductors."}, "notes": ["Charges from +1 to −1 were calculated, in a supercell of 50 atoms whose images lie 10.9 Å apart. There, at one mean-value k-point, away from Γ, VASP relaxed twelve defect structures with PBEsol, and then, with r²SCAN, the best at each charge that the defect held. A relaxation stops, often at its first step in the second functional, once it is predicted to gain under 4 meV more in the first or 8 meV in the second, and that gain is counted. One that runs out of steps may have up to 50 meV left. The size correction (after Kumagai and Oba) uses a static permittivity of 24.", "Only its likeliest places were calculated, so a lower one may have been missed. Only the nearest neighbours are listed, so longer bonds may be left out.", "A shallow level's depth isn't the hybrid's own, since the model takes its mass and permittivity from the study in r²SCAN.", "The remaining notes are on the crystal's structure and ground state.", "The ground state's two gaps alone don't show whether spin–orbit coupling has inverted the bands.", "Without spin–orbit coupling, the gap in r²SCAN of a compound of Pb, Bi or Po can be far wider than the real one, as it is in PbTe and Bi₂Te₃.", "With spin–orbit coupling a gap in r²SCAN is usually too narrow, unless the bands are inverted, so it needn't be nearer the real one than the gap without."], "structure": {"cell": {"a": 4.885}, "sites": [["Ca", "3c", 0, 0.5, 0.5], ["Bi", "1a", 0, 0, 0], ["N", "1b", 0.5, 0.5, 0.5]], "relaxed_in": "r²SCAN", "starting_structure": "a measured one from the Crystallography Open Database"}, "values": {"host_band_gap_eV": 1.08, "stable_charges": [1, 0], "transition_levels": [{"charges": "+1/0", "above_valence_band_eV": 1.08, "below_conduction_band_eV": 0.0, "kind": "shallow donor"}]}, "ground_state": {"method": "r²SCAN", "program": "our DFT code", "energy_above_hull_meV_per_atom": 0, "magnetic_order": "none"}, "notes_on_the_results": {"notes": ["VASP then ran DD-RSH-CAM on three of the defect's structures and on the perfect cell, with the atoms held. Those are the states that were stable in r²SCAN or might become so, and the hybrid hasn't tested any other charge. The valence-band top is the perfect cell's highest level, moved by r²SCAN's step from its k-point to the true top, and the gap of 1.1 eV is DD-RSH-CAM's by our DFT code. These values leave out spin–orbit coupling, which narrows the ground state's gap by 0.34 eV. DD-RSH-CAM's share of exact exchange falls from 100% at short range to 10% at long range, which is the inverse of the crystal's electronic permittivity, and is half way between at 0.4 Å.", "As the Fermi level rises through the gap, the defect's charge goes from +1 to 0. (+1/0) is shallow: no deeper state of its electron was found, and a hydrogen-like model with a calculated band mass of 0.32 free-electron masses binds it by under 0.01 eV. No negative state was found to be stable in the gap (though the crossing (+1/−1) lies only 0.17 eV inside the conduction band).", "Counting from the valence-band top, the study from r²SCAN's energies, in HSE06's gap of 1.1 eV, has (+1/−1) at 1.00 eV. That puts (+1/−1) 0.05 eV below HSE06's conduction-band bottom.", "At a charge of +1, it has 1 N at 1.05 Å."]}, "run_times": {"this_property": ["Our DFT code, r²SCAN DFPT permittivity and Born charges with their ground state (5 atoms, 500 k-points, 2,916-point k-mesh for the density and further k-points of its own for the field's response): 71 s on 4 vCPUs (AMD EPYC).", "Our DFT code, RPA@r²SCAN dielectric matrix at one q-point with its ground state (5 atoms, 4 k-points, 1,047 empty bands, 150 eV screening cutoff): 8 s on 16 vCPUs (AMD EPYC).", "Our DFT code, DD-RSH-CAM single point (5 atoms, 128 k-points): 16 s on 16 vCPUs (AMD EPYC).", "Our DFT code, HSE06 single point (5 atoms, 128 k-points): 8 s on 16 vCPUs (AMD EPYC).", "Our DFT code, r²SCAN single point with band energies (5 atoms, 256 k-points, bands at 4 k-points): 8 s on 4 vCPUs (Intel Xeon).", "Our DFT code, r²SCAN DFPT Γ-point phonons, permittivity and Born charges with their ground state (5 atoms, 500 k-points, 2,916-point k-mesh for the density and further k-points of its own for the field's response): 59 s on 4 vCPUs (AMD EPYC 9R45).", "pydefect, finite-size charge corrections, 14 runs: 2 s each on 4 vCPUs, summing to 28 s.", "Its runs, timed or not, include those on the perfect crystal, and the semilocal search for the defect's structures."]}}